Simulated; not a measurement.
{"property": "capture of carriers at a defect's level", "host": "silicon", "formula": "Si", "space_group": "Fd-3m", "defect": "C on a site of Si next to Pt on a site of Si", "symbol": "C_Si–Pt_Si", "level": "(0/-1)", "series": ["Capture at the levels of C_Si–Pt_Si in silicon", "Capture at the (0/-1) level of C_Si in silicon, alone and with a neighbouring defect", "Capture at the (0/-1) level of Pt_Si in silicon, alone and with a neighbouring defect"], "method": "Every value is calculated by DFT, and not measured, in our plane-wave PAW DFT code. Each is under its method's name: the screened hybrid HSE06; DD-r²SCAN, which is r²SCAN with a share of 1/ε∞ = 0.089 of unscreened exact exchange; the middle-range hybrid HISS; or plain r²SCAN, whose gap is too narrow. The cell has 216 sites, on r²SCAN's lattice, with a shifted 2×2×2 k-mesh and smooth cutoffs centred on 390 eV (HSE06 and HISS) and 570 eV (DD-r²SCAN and r²SCAN). Each charge's start came from a search of many sites, shapes and spins in r²SCAN and HSE06, on an earlier build. HSE06 relaxed those starts. To find two states that a downhill path joins, one charge's structure is then given the other charge and relaxed. Each method relaxed both states at those spins, and followed each along the line through the minima, with closed shells kept unpolarised. Lower electronic states were searched for at both minima's structures, and not at the other points. The points take a looser SCF tolerance than the default, which moved a test's energy by under 0.2 meV. Where the carrier leaves its orbital on the defect, the difference of the two curves is extended as a straight line. Levels have Kumagai and Oba's correction (Phys. Rev. B 89, 195205), and count from that method's own band edges. Cross-sections follow Alkauskas, Yan and Van de Walle (Phys. Rev. B 90, 075202), on each method's anharmonic curves. All take HSE06's electron–phonon coupling with the bands within 26 meV of the edge, uncorrected for the cell's charge, and a point charge's Sommerfeld factor at HSE06's harmonic mean mass. That analysis is by our own code. There is no spin–orbit coupling, dispersion term, vibrational entropy or narrowing of the gap by vibrations.", "lab_check": {"result": "This kind missed most of the marks that were set before it was compared with measurements. Only its levels passed. The figures are HSE06's, mostly for Si, Ge and GaN, and no gate oxide or silicon nitride was checked.", "levels": "Passed in HSE06 and DD-r²SCAN, and missed in the other two. 55 of 57 were found, and missed by 0.13 eV on average (10% of the gap), and by up to 0.67. DD-r²SCAN's missed by 0.13, HISS's by 0.18 and r²SCAN's by 0.28. Differences within a host missed by 0.14 eV, which is 90% of their mean size, though those over 0.2 eV had the right sign in 93% of pairs. The only three in oxides (Ga₂O₃ and ZnO) were all about 0.4 eV too shallow (34 to 71% of their depth). HSE06's gaps of GaN and AlN are 8% too narrow, and the other hybrids' 5 to 16% too wide. Oxides' gaps may be further off.", "relaxation_energies": "Missed. 20 were too large by 0.17 eV on average (53% of the measured mean), as an offset and not a factor, and the other hybrids' were larger still. In GaN about 0.07 eV of that comes from how the measured ones are defined. Changes within a host were good to 28%, and those over 0.1 eV had the right sign in 96% of pairs. Ten phonon energies were 37% too low, largely as they leave out the ions beyond the cell.", "light": "Missed. All 16 energies were too low, by 0.45 eV on average (17%; DD-r²SCAN's missed by 12% and HISS's by 11%) and by up to 1.3 in ZnO, though changes over 0.2 eV within a host all had the right sign. Ten widths in GaN were within 11% on average, but their order was unreliable.", "cross_sections": "Missed badly. 30 of 44 got a value. The 16 that release under three times their relaxation energy were off by a median factor of 10, and by up to 10⁵. The other 14 were off by a median factor of about 6,000, and by up to 10¹⁰ or more, nearly all too low, as were all 7 at attractive centres.", "barriers": "Missed. The cross-sections' own had a value for only 11, which missed by 0.02 eV on average, or as much as their size. Of the 16 classical barriers on the curves, 8 were under 0.1 eV, and the rest were 0.12 to 2.3 eV. So a high barrier or a small cross-section here doesn't show that the real capture is slow."}, "known_error": "A random sample, of 69 levels of 25 defects, was repeated in HSE06 in a cell about twice as large, at one k-point. In gaps over 2 eV the levels moved by 0.3% of the gap on average, the relaxation energies by 1.5% of their mean and the barriers by 5% of theirs. In narrower gaps those were 1.3%, 7% and 27%, the last mostly in a few cases. Cross-sections typically moved under twofold, but at worst by over 10⁵ (in Ge). By the later, fuller set of those repeats, about one in nine distances between the minima, and one in seven Huang–Rhys factors, moved by 10% or more. Searching 26 crossings in all coordinates changed their barriers by about 20% of their mean, and lowered 5 by over 0.1 eV. In a small cell, VASP's HSE06 repeated 172 sums of the two relaxation energies to 0.3% of their mean in the wider gaps, and to 0.5% in the narrower. In one more it ended in another electronic state, and was 55% higher. A barrier that rests on an extended curve is rough. Searching 61 defects again, with three times the random moves, found a lower state at 7 of their 183 stable charges (4%).", "definitions": "Q is the mass-weighted distance along the straight line from the higher charge's minimum (x = 0) to the lower's (x = 1). A charge's relaxation energy is its energy at the other's structure above its own minimum. Its phonon energy is from the cell's curvature along Q about that minimum, and its Huang–Rhys factor counts the phonons in its relaxation. A barrier on the curves is the least classical energy at which the two states meet, with the carrier at its band's edge. Tunnelling or a crossing off the line can make a real activation energy far lower, and a repulsive centre's field adds to it. Marcus's is (released − λ)²/4λ, for the mean relaxation energy λ, where the two are within twofold. A capture is inverted if it releases more than the final charge's relaxation energy. Light's energies are vertical ones, between the level and that band's edge. They're given where they lie in the gap and both charges keep the carrier on the defect, and don't show that it glows. A width is at half height, for a Gaussian. It takes one vibration along the line for all those in the cell, and so is narrower than they would give wherever soft and stiff ones both take part. A cross-section is for direct capture by many phonons alone, into one final structure, and is the coefficient over √(3kT/m), with the density-of-states mass. It leaves out capture through excited or hydrogen-like states, other vibrations, Auger capture and light, so a real one can be far larger. The carrier is taken to be in its band, though many oxides trap holes by themselves. A host's atom between the sites, with an empty site beside it, has sometimes just swung aside by about 1 Å, with its bonds whole. A small v is a vacancy.", "notes_with_values_in_HSE06_unless_they_name_another_method": ["Some of these results are doubtful; see the notes after them."], "band_gap_eV": {"HSE06": 1.14, "DD-r²SCAN": 1.15, "HISS": 1.42, "r²SCAN": 0.77}, "level_above_valence_band_eV": {"HSE06": 0.94, "DD-r²SCAN": 0.91, "HISS": 1.12, "r²SCAN": 0.73}, "distance_between_the_minima_u½Å": {"HSE06": 1.41, "DD-r²SCAN": 1.36, "HISS": 1.42, "r²SCAN": 1.24}, "longest_move_of_an_atom_Å": {"HSE06": 0.08, "DD-r²SCAN": 0.08, "HISS": 0.08, "r²SCAN": 0.07}, "states": [{"charge": 0, "net_spin_μB": 0, "structure_in_HSE06": "One C lies on a 4-fold site of Si, with 3 Si at 1.95 Å and 1 Pt at 2.16 Å. One Pt lies 0.47 Å from a 4-fold site of Si, with 1 C at 2.16 Å and 3 Si at 2.37 Å. Those two atoms are 2.16 Å apart.", "relaxation_energy_eV": {"HSE06": 0.11, "DD-r²SCAN": 0.11, "HISS": 0.12, "r²SCAN": 0.09}, "phonon_energy_meV": {"HSE06": 22, "DD-r²SCAN": 22, "HISS": 23, "r²SCAN": 22}, "Huang_Rhys_factor": {"HSE06": 5.1, "DD-r²SCAN": 4.8, "HISS": 5.5, "r²SCAN": 4.0}}, {"charge": -1, "net_spin_μB": 1, "structure_in_HSE06": "One C lies 0.30 Å from a 4-fold site of Si, with 3 Si at 1.93 Å and 1 Pt at 2.19 Å. One Pt lies 0.47 Å from a 4-fold site of Si, with 1 C at 2.19 Å and 3 Si at 2.34 to 2.40 Å. Those two atoms are 2.19 Å apart.", "relaxation_energy_eV": {"HSE06": 0.11, "DD-r²SCAN": 0.1, "HISS": 0.12, "r²SCAN": 0.06}, "phonon_energy_meV": {"HSE06": 21, "DD-r²SCAN": 22, "HISS": 23, "r²SCAN": 21}, "Huang_Rhys_factor": {"HSE06": 5.0, "DD-r²SCAN": 4.7, "HISS": 5.4, "r²SCAN": 3.1}}], "electron_capture": {"reaction": "C_Si–Pt_Si(0) + e⁻ → C_Si–Pt_Si(-1)", "centre": "neutral", "energy_released_eV": {"HSE06": 0.2, "DD-r²SCAN": 0.23, "HISS": 0.31, "r²SCAN": 0.05}, "barrier_rests_on_an_extended_curve_in": "HSE06, DD-r²SCAN and HISS", "barrier_on_the_curves_eV": {"HSE06": 0.02, "DD-r²SCAN": 0.04, "HISS": 0.07, "r²SCAN": 0.0}, "Marcus's_barrier_eV": {"HSE06": 0.02, "DD-r²SCAN": 0.04, "HISS": 0.07, "r²SCAN": 0.0}, "emitted_light_eV": {"HSE06": 0.09, "DD-r²SCAN": 0.13, "HISS": 0.18}, "its_width_at_0_K_eV": {"HISS": 0.12}, "absorbed_light_that_frees_the_carrier_eV": {"HSE06": 0.31, "DD-r²SCAN": 0.34, "HISS": 0.43, "r²SCAN": 0.13}, "direct_multiphonon_cross_section_at_300_K_cm²": {"HSE06": 9.4e-16, "DD-r²SCAN": 4.9e-16, "HISS": 2.3e-16, "r²SCAN": 8.4e-16}, "its_range_among_the_hybrids_in_decades": 0.6, "in_HSE06": {"coupling_eV_per_u½Å": 0.0068, "coupling_taken_at": "C_Si–Pt_Si(-1)", "Sommerfeld_factor_at_300_K": 1.0, "coefficient_at_300_K_cm³_per_s": 1.9e-08, "cross_section_cm²": {"150 K": 1.1e-15, "450 K": 8e-16}, "its_activation_energy_near_300_K_eV": -0.01}}, "hole_capture": {"reaction": "C_Si–Pt_Si(-1) + h⁺ → C_Si–Pt_Si(0)", "centre": "attractive", "energy_released_eV": {"HSE06": 0.94, "DD-r²SCAN": 0.91, "HISS": 1.12, "r²SCAN": 0.73}, "barrier_rests_on_an_extended_curve_in": "HSE06, DD-r²SCAN, HISS and r²SCAN", "barrier_on_the_curves_eV": {"HSE06": "1.6 to over 2.5, by where the extension begins", "DD-r²SCAN": "1.5 to over 2.5, by where the extension begins", "HISS": "over 2.5", "r²SCAN": 1.29}, "Marcus's_barrier_eV": {"HSE06": 1.61, "DD-r²SCAN": 1.57, "HISS": 2.0, "r²SCAN": 1.4}, "emitted_light_eV": {"HSE06": 0.83, "DD-r²SCAN": 0.81, "HISS": 0.99, "r²SCAN": 0.64}, "its_width_at_0_K_eV": {"HSE06": 0.11, "DD-r²SCAN": 0.11, "HISS": 0.12, "r²SCAN": 0.1}, "absorbed_light_that_frees_the_carrier_eV": {"HSE06": 1.05, "DD-r²SCAN": 1.02, "HISS": 1.24}, "doubts_on_the_cross_section": "An attractive centre often captures much faster through its hydrogen-like states.", "direct_multiphonon_cross_section_at_300_K_cm²": {"HISS": "under 1e-24", "r²SCAN": "under 1e-24"}, "in_HSE06": {"coupling_eV_per_u½Å": 0.014, "coupling_taken_at": "C_Si–Pt_Si(0)", "Sommerfeld_factor_at_300_K": 6.9}}, "agreement_between_methods": {"the_level_lies": {"in the gap's upper half": "HSE06, DD-r²SCAN, HISS and r²SCAN"}, "the_lower_barrier_on_the_curves_is": {"the electron's": "HISS and r²SCAN"}, "the_electron's_capture_is": {"inverted": "HSE06, DD-r²SCAN and HISS", "not inverted": "r²SCAN"}, "the_hole's_capture_is": {"inverted": "HSE06, DD-r²SCAN, HISS and r²SCAN"}, "range_of_λ_among_the_hybrids_as_percent_of_its_mean": 17}, "atoms_in_HSE06": {"orbital_that_takes_the_carrier": "By Löwdin's projections at x = 0.5 and one k-point, which can make like atoms differ, it has 26% on Si6 (mostly p), 18% on Pt1 (mostly d), 6% on Si5 (mostly p) and 6% on Si4 (mostly p), and 12% on the half of the atoms that is furthest from the defect.", "bonds_and_near_distances_that_change_most_Å_from_0_to_-1": ["Si8–Si5 2.394 → 2.364", "Si4–Pt1 2.374 → 2.344", "Si7–Si4 2.394 → 2.365", "Si5–Pt1 2.374 → 2.345", "Si9–Si6 2.394 → 2.366", "Si10–Si6 2.394 → 2.367"], "columns": "atom | place at x = 0, in Å from the defect's middle | move to x = 1, in Å | moments at x = 0 and 1, in μB", "nearest_atoms": ["C1 | -0.62 -0.62 0.62 | -0.03 -0.01 0.01 | 0.00 0.02", "Pt1 | 0.62 0.62 -0.62 | 0.03 -0.01 0.01 | 0.00 0.26", "Si1 | -1.68 -1.68 -0.62 | -0.01 0.02 -0.01 | 0.00 0.01", "Si2 | -1.68 0.62 1.68 | -0.01 0.00 -0.02 | 0.00 0.01", "Si3 | 0.62 -1.68 1.68 | 0.00 0.03 -0.03 | 0.00 0.02", "Si4 | 2.18 2.18 0.28 | 0.04 -0.07 0.00 | 0.00 0.04", "Si5 | 2.18 -0.28 -2.18 | 0.04 0.00 0.07 | 0.00 0.05", "Si6 | -0.28 2.18 -2.18 | -0.07 -0.02 0.03 | 0.00 0.15", "Si7 | 3.54 0.89 1.76 | 0.04 0.01 0.02 | 0.00 0.04", "Si8 | 3.54 -1.76 -0.89 | 0.04 -0.02 -0.01 | 0.00 0.04", "Si9 | -1.76 3.54 -0.89 | -0.04 0.02 -0.04 | 0.00 0.03", "Si10 | -1.76 0.89 -3.54 | -0.04 0.04 -0.02 | 0.00 0.03"]}, "curves_in_HSE06": {"columns": "x | Q in u½Å | the cell's energy in eV above its own minimum, of C_Si–Pt_Si(0) | of C_Si–Pt_Si(-1). Brackets mark a point that the curve leaves out, as one charge's electrons are changing their state there or before it, and a dash one that wasn't obtained.", "points": ["-4.89 | -6.90 | 2.589 | –", "-3.56 | -5.03 | 1.394 | –", "-2.33 | -3.29 | 0.598 | –", "-1.13 | -1.59 | 0.141 | (0.243)", "0.00 | 0.00 | 0.000 | 0.107", "0.25 | 0.35 | 0.007 | 0.061", "0.50 | 0.71 | 0.028 | 0.027", "0.75 | 1.06 | 0.062 | 0.007", "1.00 | 1.41 | 0.110 | 0.000", "2.14 | 3.02 | 0.494 | 0.141", "3.35 | 4.73 | (1.166) | 0.598", "4.60 | 6.50 | (2.075) | 1.389", "5.97 | 8.43 | – | 2.578"]}, "host_crystal": {"primitive_cell_Å": ["0.0000 2.7221 -2.7221", "-2.7221 -2.7221 0.0000", "0.0000 2.7221 2.7221"], "supercell_matrix": [[-3, -6, -3], [-3, 0, 3], [-3, 0, -3]], "nearest_image_Å": 16.3, "means_over_directions_in_HSE06": {"optical_permittivity": 11.22, "static_permittivity": 11.2}, "masses_of_one_band_and_valley_in_HSE06": {"electron": {"density_of_states": 0.32, "harmonic_mean": 0.26}, "hole": {"density_of_states": 0.57, "harmonic_mean": 0.22}}}, "notes_on_the_results": {"notes_with_values_in_HSE06_unless_they_name_another_method": ["In HSE06 and DD-r²SCAN the range of the hole's barrier includes an extension from a point at which two orbitals seem to mix, which tends to be too high."]}, "run_times": ["HSE06 relaxation and search for lower electronic states in our DFT code, 3 runs (216 atoms): 36 to 43 s each on one H100.", "HSE06 in our DFT code: both charges' relaxations, the points of both curves, and the searches for lower electronic states (216 atoms): 364 s on one H100.", "HSE06 relaxation of the perfect supercell, and band edges in the primitive cell, in our DFT code (216 atoms): 16 s on one H200.", "HSE06 electron–phonon couplings with the band edges in our DFT code (216 atoms): 348 s on one H100.", "DD-r²SCAN in our DFT code: both charges' relaxations, the points of both curves, and the searches for lower electronic states (216 atoms): 968 s on one H100.", "DD-r²SCAN relaxation of the perfect supercell, and band edges in the primitive cell, in our DFT code (216 atoms): 26 s on one H200.", "HISS in our DFT code: both charges' relaxations, the points of both curves, and the searches for lower electronic states (216 atoms): 491 s on one H100.", "HISS relaxation of the perfect supercell, and band edges in the primitive cell, in our DFT code (216 atoms): 29 s on one H200.", "r²SCAN in our DFT code: both charges' relaxations, the points of both curves, and the searches for lower electronic states (216 atoms): 5,461 s on 32 vCPUs (AMD EPYC 9755).", "r²SCAN relaxation of the perfect supercell, and band edges in the primitive cell, in our DFT code (216 atoms): 57 s on 32 vCPUs (AMD EPYC)."]}